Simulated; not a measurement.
{"formula": "TiV5Fe6", "space_group": "Cmmm", "property": "orbital make-up of the electronic states", "method": {"name": "r²SCAN, with Löwdin's projections of the states", "program": "our DFT code", "known_error": "In our tests on 61 crystals, our DFT code and VASP agreed within 0.05 eV on a centre and 1 point on a share nine times in ten, but another choice of orbitals often changes a share by 10 to 60% of itself, and typically moves a centre by 0.1 eV, or by 0.3 for an early metal's d and 0.7 for a metal's p."}, "notes": ["Our DFT code projects the states on free atoms' orbitals, made orthogonal by Löwdin's method, and our own script averages over energy, so counts and shares are approximate.", "A shell's centre is the mean energy of the middle 80% of its filled states, over all its element's atoms, and its marks are the means around their 10% and 90% points. Its count includes its share of the bonds, so a formally empty shell has one too.", "Energies are from the Fermi level, and states are counted down to −12 eV, or −17 for Ti 3d and V 3d. A shell may have gaps between its marks, so its centre is a mean and needn't be a level. Weight in a distant band can pull a mark far out, and the centre too.", "Densities of states are of both spins, and are converged to about 5%, except beside narrow peaks and in dips. Those at the Fermi level are averaged over about 0.1 eV, so beside a steep edge they take in its tail.", "The rest of the states lies in shells that aren't named, such as most elements' outer s, or in no orbital, as between the atoms. Most metals' empty p shells aren't projected on, so their neighbours' counts and shares take in part of that weight.", "The remaining notes are on the crystal's structure and ground state.", "r²SCAN puts the magnetic metals Cr, Fe and Co too low in energy beside many of their compounds, so one that has been made can seem unstable, most of all where that element is among its competing phases.", "r²SCAN can give a metal moments that are too large, or that the real one lacks, and can choose the wrong order."], "values": {"filled_shells": {"Ti 3d": {"electrons_per_atom": 3.0, "centre_eV": -2.24, "lower_mark_eV": -4.3, "upper_mark_eV": -0.6}, "V 3d": {"electrons_per_atom": 3.9, "centre_eV": -2.39, "lower_mark_eV": -4.2, "upper_mark_eV": -0.7}, "Fe 3d": {"electrons_per_atom": 6.7, "centre_eV": -2.94, "lower_mark_eV": -4.4, "upper_mark_eV": -1.2}}, "states_at_the_fermi_level_per_eV_per_atom": 0.69, "mean_states_per_eV_per_atom_in_ranges_from_the_fermi_level": {"−1.5 to 0 eV": 0.81, "−0.3 to 0 eV": 0.65, "0 to 0.3 eV": 0.9, "0 to 1.5 eV": 1.38}, "shares_at_the_fermi_level_percent": {"V 3d": 47, "Fe 3d": 33, "Ti 3d": 6, "the rest": 14}, "states_at_the_fermi_level_per_eV_per_atom_of_its_element": {"Ti 3d": 0.52, "V 3d": 0.78, "Fe 3d": 0.46}}, "structure": {"cell": {"a": 4.169, "b": 12.517, "c": 5.899}, "sites": [["Ti", "2a", 0, 0, 0], ["V", "2d", 0, 0, 0.5], ["V", "4i", 0, 0.3329, 0], ["V", "4j", 0, 0.3333, 0.5], ["Fe", "4l", 0, 0.5, 0.2556], ["Fe", "8n", 0, 0.1689, 0.2528]], "relaxed_in": "r²SCAN", "starting_structure": "a calculated one from the Alexandria database"}, "ground_state": {"method": "r²SCAN", "program": "our DFT code", "energy_above_hull_meV_per_atom": 48, "magnetic_order": "ferrimagnetic"}, "notes_on_the_results": {"notes": ["Within 1.5 eV of the Fermi level the density of states, per eV and atom and averaged over about 0.1 eV, is highest (1.86) at the upper end of that range. Within 1.5 eV of the Fermi level it is lowest (0.54) at −0.50 eV."]}, "run_times": {"this_property": ["Our DFT code, r²SCAN single point with density of states (12 atoms, 486 k-points, 3,179-point k-mesh for the density of states, spin-polarised): 1.8 min on 16 vCPUs (AMD EPYC)."]}}